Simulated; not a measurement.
{"formula": "NiRh5Pt4", "space_group": "P4/mmm", "property": "plasma frequency and Fermi velocity", "method": {"name": "r²SCAN", "program": "The DFT code and BoltzTraP2 26.3.1", "known_error": "In our tests on 28 metals, its plasma frequencies missed the measured ones by 13% in the median and were mostly too high, most of all in the magnets Fe and FeSn, at 1.7 and 2.6 times the measured."}, "notes": ["BoltzTraP2 interpolated the bands from 2400 irreducible k-points. The sums over the Fermi surface are at 300 K, without spin–orbit coupling. The plasma frequency is Drude's, unscreened. All electrons are taken to have one mean free path λ, which isn't calculated. Correlations that make electrons heavier are left out.", "These are the figures of the magnetic order that is given, and can change much with that order.", "The remaining notes are on the crystal's structure and ground state.", "r²SCAN can give a metal moments that are too large, or that the real one lacks, and can choose the wrong order."], "caution": "The crystal's structure or ground state is in some doubt; see the notes after the results.", "values": {"plasma_frequency_eV": 6.15, "rms_fermi_velocity_1e5_m_per_s": 3.94, "resistivity_times_mean_free_path_1e-16_ohm_m2": 5.7, "lowest_plasma_frequency_eV": 5.01, "highest_plasma_frequency_eV": 6.65, "resistivity_times_mean_free_path_along_best_axis_1e-16_ohm_m2": 4.77, "resistivity_times_mean_free_path_along_worst_axis_1e-16_ohm_m2": 9.3, "spin_polarisation_of_current_percent": 6}, "structure": {"cell": {"a": 2.726, "c": 18.984}, "sites": [["Ni", "1a", 0, 0, 0], ["Rh", "1d", 0.5, 0.5, 0.5], ["Rh", "2h", 0.5, 0.5, 0.0885], ["Rh", "2h", 0.5, 0.5, 0.2945], ["Pt", "2g", 0, 0, 0.1922], ["Pt", "2g", 0, 0, 0.3973]], "relaxed_in": "r²SCAN", "starting_structure": "a calculated one from the Alexandria database"}, "ground_state": {"method": "r²SCAN", "program": "dft", "energy_above_hull_meV_per_atom": 44, "magnetic_order": "ferrimagnetic", "kind_of_order_is_decided_in_this_method": false}, "notes_on_the_results": {"notes": ["The plasma frequency is 6.65 eV in the ab plane and 5.01 along c, with a root mean square of 6.15.", "The resistivity times λ is 4.77 × 10⁻¹⁶ Ω m² in the ab plane and 9.30 along c, with a harmonic mean of 5.70.", "The mean plasma frequency is 4.48 eV for the majority spin and 4.21 eV for the minority spin, which add in squares. In these sums the two spins have 0.60 and 0.71 states per eV and atom, with root-mean-square velocities of 4.24 and 3.66 × 10⁵ m/s. With one relaxation time, the current's spin polarisation is 6%, in favour of the majority spin.", "The remaining notes are on the crystal's structure and ground state.", "The magnetic order is undecided, since the lowest states are too close to rank with confidence."]}, "run_times": {"this_property": ["r²SCAN single point with band energies, 18 runs (10 atoms, 676 k-points, spin-polarised): from 21 s (bands at 77 k-points) to 49 s (bands at 320 k-points) on 16 vCPUs, summing to 9.2 min.", "BoltzTraP2, band interpolation and Boltzmann transport, 5 runs (10 atoms): from 17 s (47 bands, 165 irreducible k-points) to 94 s (48 bands, 2,400 irreducible k-points) on 4 vCPUs (AMD EPYC), summing to 3.1 min.", "Together these used 2.7 vCPU-hours."]}}